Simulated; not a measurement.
{"formula": "Co3O2F4", "space_group": "P-1", "property": "electric field gradients and quadrupole couplings", "method": {"name": "r²SCAN+U (U = 2.3 eV on Co)", "program": "dft", "known_error": "In our tests on 74 crystals, none a known magnet or with a U, 83 quadrupole couplings lay typically 10% from the measured ones, but small ones can be far off, and in four salts with nearly degenerate d orbitals Fe's Mössbauer splittings were mostly 1.6 to 3 times too large."}, "notes": ["The gradients are for atoms at rest. Vzz is the tensor's principal value of largest size. A coupling is the size of eQVzz/h, for the isotope's tabulated quadrupole moment Q (Stone, IAEA, INDC(NDS)-0833, 2021). A site's number counts its element's sites in the structure's order.", "The gradients are those of the magnetic state, whose order, uneven filling of the orbitals or slight distortion can give a site a gradient or an asymmetry that the structure's symmetry forbids. Where it makes a site's atoms differ, the largest is given. An NQR line leaves out the hyperfine field of that order, which would split it.", "The remaining notes are on the crystal's structure and ground state.", "In our tests on five chlorides and bromides, the gap in r²SCAN with a U was up to 1.5 eV too narrow. We have tested no fluoride, whose gap may be several eV too narrow.", "r²SCAN+U can choose the wrong magnetic order, or give one to a crystal that really has none."], "caution": "Some of these results are doubtful; see the notes after them.", "structure": {"cell": {"a": 4.642, "b": 5.612, "c": 7.612, "alpha": 86.47, "beta": 86.93, "gamma": 87.16}, "sites": [["Co", "1a", 0, 0, 0], ["Co", "1e", 0.5, 0.5, 0], ["Co", "2i", 0.0162, 0.6491, 0.3257], ["Co", "2i", 0.4686, 0.1797, 0.3448], ["O", "2i", 0.1979, 0.3589, 0.4454], ["O", "2i", 0.1831, 0.6955, 0.115], ["F", "2i", 0.2265, 0.035, 0.7532], ["F", "2i", 0.308, 0.1919, 0.1065], ["F", "2i", 0.2988, 0.8688, 0.4377], ["F", "2i", 0.3004, 0.5539, 0.7619]], "relaxed_in": "r²SCAN+U (U = 2.3 eV on Co)", "starting_structure": "a calculated one from the Materials Project"}, "values": {"sites": {"Co1": {"Vzz_1e21_V_per_m2": -9.92, "asymmetry": 0.57, "Vzz_axis": "at 44° to its shortest bond (to O)", "isotope": "59Co", "quadrupole_coupling_size_MHz": 101, "highest_NQR_line_MHz": 20.9}, "Co2": {"Vzz_1e21_V_per_m2": -9.13, "asymmetry": 0.75, "Vzz_axis": "at 89° to its shortest bond (to O)", "isotope": "59Co", "quadrupole_coupling_size_MHz": 92.7, "highest_NQR_line_MHz": 18.7}, "Co3": {"Vzz_1e21_V_per_m2": 3.26, "asymmetry": 0.35, "Vzz_axis": "towards a neighbouring O", "isotope": "59Co", "quadrupole_coupling_size_MHz": 33.1, "highest_NQR_line_MHz": 7.01}, "Co4": {"Vzz_1e21_V_per_m2": 8.38, "asymmetry": 0.16, "Vzz_axis": "towards a neighbouring O", "isotope": "59Co", "quadrupole_coupling_size_MHz": 85.1, "highest_NQR_line_MHz": 18.2}, "O1": {"Vzz_1e21_V_per_m2": -4.73, "asymmetry": 0.17, "isotope": "17O", "quadrupole_coupling_size_MHz": 2.93, "highest_NQR_line_MHz": 0.874}, "O2": {"Vzz_1e21_V_per_m2": 2.24, "asymmetry": 0.55, "isotope": "17O", "quadrupole_coupling_size_MHz": 1.38, "highest_NQR_line_MHz": 0.394}, "F1": {"Vzz_1e21_V_per_m2": -8.0, "asymmetry": 0.82}, "F2": {"Vzz_1e21_V_per_m2": -7.88, "asymmetry": 0.62}, "F3": {"Vzz_1e21_V_per_m2": -9.58, "asymmetry": 0.47}, "F4": {"Vzz_1e21_V_per_m2": -8.74, "asymmetry": 0.73}}}, "ground_state": {"method": "r²SCAN+U", "program": "dft", "energy_above_hull_meV_per_atom": 89, "magnetic_order": "ferrimagnetic", "kind_of_order_is_decided_in_this_method": false}, "notes_on_the_results": {"notes": ["By Löwdin's projections, Co1's d orbitals hold 7.18 electrons, and dxy + dx²−y² − (dxz + dyz)/2 − dz² is −0.30, with z along the axis of Vzz; Co2's d orbitals hold 7.19 electrons, and dxy + dx²−y² − (dxz + dyz)/2 − dz² is −0.41, with z along the axis of Vzz; Co4's d orbitals hold 6.87 electrons, and dxy + dx²−y² − (dxz + dyz)/2 − dz² is +0.59, with z along the axis of Vzz. These counts move charge from anions to cations, so they compare only between sites with like neighbours, and to about 0.03 electron. A positive imbalance makes Vzz more positive, but uneven p orbitals, which aren't counted, often outweigh it.", "Where the asymmetry is near 1, Vzz's sign and axis say little.", "The remaining notes are on the crystal's structure and ground state.", "Another structure of this formula, one from the Materials Project in space group Pmn2_1, lies 11 meV per atom below the crystal.", "The electrons with a U may settle in several states, and this is the lowest that a search found in this cell."]}, "run_times": {"this_property": ["r²SCAN+U single point with electric field gradients (18 atoms, 192 k-points, spin-polarised): 75 s on 16 vCPUs (Intel Xeon).", "r²SCAN+U single point (18 atoms, 192 k-points, spin-polarised): 2.0 min on 16 vCPUs (Intel Xeon).", "Together these used 52 vCPU-minutes."]}}